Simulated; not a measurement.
{"title": "H• breaking the last Si–Si back bond of (*Si)SiH₃, on Si(111), with one H on each top Si atom (after 2 H₂)", "sort": "a radical's attack on the last back bond", "process": "chemical etching, by neutral molecules or atoms in a vacuum, with no ions, light or solvent", "equation": "(*Si)SiH₃ + H(g) → *Si• + SiH₄(g)", "notation": "A star marks an atom that is bound to the rest of the solid, a dot a dangling bond, and (g) one molecule or atom in the gas.", "surface": "Si(111), with one H on each top Si atom. The surface had already been through (*Si)₃SiH + H₂(g) → (*Si)₂SiH₂ + *SiH. Then came (*Si)₂SiH₂ + H₂(g) → (*Si)SiH₃ + *SiH. Each earlier step gave the lowest such product that a search found, whatever its barrier. A freer search of one of those steps ended with another bond broken, and the search for this step didn't start from that form, whatever its energy.", "molecules": ["H, hydrogen atom"], "series": [{"series": "A radical breaks one of a surface atom's bonds (the etchant: H; the atom's end groups: H₃; the atom's bonds to the solid: 1; the atom that the radical attacks: the reacting one; the earlier steps: 2 × H₂; the kind of bond: one to the solid)", "what_changes": "the surface and its site", "here": "Si(111), with one H on each top Si atom; site 1; (*Si)SiH₃; bond to *Si (a back bond)"}, {"series": "A radical breaks one of a surface atom's bonds (the etchant: H; the surface: Si(111), with one H on each top Si atom; the site: 1; the atom's end groups at first: H; the atom that the radical attacks: the reacting one; the kind of bond: one to the solid; the earlier steps' gas: H₂)", "what_changes": "the number of earlier steps on that atom", "here": "2, (*Si)SiH₃, bond to *Si (a back bond)"}], "method": {"slab": "The slab was cut from the bulk crystal, with 3 bilayers and an H-capped back. The lowest bilayer and its H are held. For this record DFT relaxed all but the 27 held atoms of the slab's 76 (Si₅₄H₂₂), in a periodic cell of 11.53 by 11.53 Å at 120° (1.15 nm²) that is 27.5 Å high.", "dft": "Plane-wave PAW DFT, with a cutoff of 510 eV (around which the plane waves fade out), a 2×2 mesh of k-points shifted from Γ by 0.5 and 0.5 of a step, Gaussian smearing of 0.01 eV and a dipole correction. Each gas is one molecule in a box, at the same cutoff. Structures were converged on r²SCAN+rVV10's own forces, to 0.03 eV/Å unless a doubt says otherwise, by our optimiser, in which a learned potential only chooses the next point. Each energy is then a single point with a search for lower electronic states, magnetic ones included. The values in HSE06-D3(BJ), rev-vdW-DF2 and RPBE are such single points on r²SCAN+rVV10's structures, and not those methods' own minima or saddles. RPBE has no dispersion term, so can put a state that dispersion binds, as it does a large adsorbed molecule, far too high. The values on a finer k-mesh are single points on the same structures.", "search": "Paths were searched with the potential PET-MAD (PET-MAD-S 1.6, learned from r²SCAN without spin), with D3(BJ) added. From 1 choice of reacting atoms it relaxed 80 poses with the bonds half made, tried to climb from 2 of them to saddles, and drove the bonds from 10 other starts, and found 10 paths, repeats included. One of the lowest paths was then tried in DFT. A lower path, or another reaction altogether, may exist. Any barrier between the gas and the path's start wasn't searched for in DFT. Beside those counts, a second search from 23 new starts, with another learned potential, offered DFT two further paths. Paths that begin after some other reaction were refused. The lowest product was also sought by a second search, from new starts.", "zero_point_terms": "They are harmonic, from the vibrations of 11 atoms at and around the reacting bonds, with all the others held.", "warnings": "The optimiser's points go through the program's interface for dynamics, which can warn of a trajectory's energy whenever the search jumps to an unrelated structure. A real change of electronic state at a given structure shows against its single point, and is then listed as a doubt."}, "known_errors": ["For five abstractions of H from silanes and germane by H or Br atoms in the gas, whose measured activation energies are 0.03 to 0.22 eV, r²SCAN+rVV10 and HSE06-D3(BJ) gave no barrier, and CCSD(T) on r²SCAN+rVV10's paths was 67% too low, so all missed our mark. The highest step of one atom's removal didn't predict the measured activation energies of eight whole etches of Si and SiO₂, and missed our mark. Three of those, all by halogens or their atoms, had a stage for which no path to a stable product was found, and the other five were off by 0.8 eV on average (about 80%).", "In a random 44 steps with a whole barrier, a harder search from another seed moved that by a mean 0.04 eV (3%), and lowered no highest saddle by over 0.05 eV, but in two it found only a barrier 0.3 or 0.5 eV (5 or 48%) higher. Of eight with a partial or stray path, it lowered one by 1.05 eV (75% of those barriers' mean). Of 11 with no barrier, it gave a saddle in one. ", "Energies are electronic ones, extrapolated to no smearing, with no zero-point, thermal or entropy terms and no spin–orbit coupling. They hold for this slab and coverage, and the slab's size wasn't varied for this case.", "A surface that earlier steps prepared may not be in its lowest form. ", "The earlier steps leave the group in a pit, where its neighbours' new atoms can press on it, and its leaving relieves that strain. "], "doubts": ["Semilocal DFT spreads an unpaired electron too widely, which usually lowers a radical's barriers, and can remove them.", "Some of these results are doubtful; see the notes after them."], "reacting_bonds": {"mechanism_searched": "The radical binds to the reacting Si atom, and the bond parts. An attack on the bond's other atom is another step.", "site_and_mechanism": "directly", "bonds_to_form": ["Si46–H77"], "bonds_to_break": ["Si46–Si43"]}, "outcome": "No barrier was found along this path. DFT followed it downhill to the reacted state. It starts 0.04 eV below the reactants apart, with the gas's nearest atom 2.8 Å from one of the surface's. The step's largest rise is from the path's end to the products apart.", "values": [{"quantity": "barrier from the path's start to its end", "definition": "No saddle was found, in r²SCAN+rVV10. The other methods didn't test that.", "eV": {"r²SCAN+rVV10": 0.0}}, {"quantity": "largest rise", "definition": "Each method's own largest rise from one state to a later one, between the reactants and the products, among the states that it calculated. In r²SCAN+rVV10 it's from the path's end to the products apart.", "eV": {"r²SCAN+rVV10": 0.21, "HSE06-D3(BJ)": 0.32, "rev-vdW-DF2": 0.24, "RPBE": 0.0, "r²SCAN+rVV10 on a finer k-mesh": 0.21}, "agreement": "The slab's 3 methods with dispersion span 0.11 eV, or 52% of r²SCAN+rVV10's value.", "zero_point_term_to_add_eV": {"r²SCAN+rVV10": -0.02}}, {"quantity": "reaction energy", "definition": "The energy of the products apart less that of the reactants apart. It's negative where the step releases energy. The surface after was relaxed from this path's end, and may not be in its lowest form.", "eV": {"r²SCAN+rVV10": -1.75, "HSE06-D3(BJ)": -1.52, "rev-vdW-DF2": -1.81, "RPBE": -2.26, "r²SCAN+rVV10 on a finer k-mesh": -1.75}, "agreement": "The slab's 3 methods with dispersion agree on the sign, and span 0.29 eV, or 17% of r²SCAN+rVV10's value. RPBE, without dispersion, has the same sign as r²SCAN+rVV10.", "zero_point_term_to_add_eV": {"r²SCAN+rVV10": 0.14}}, {"quantity": "reaction energy before anything leaves", "definition": "The energy of the path's end less that of the reactants apart.", "eV": {"r²SCAN+rVV10": -1.96, "HSE06-D3(BJ)": -1.84, "rev-vdW-DF2": -2.05, "RPBE": -2.13, "r²SCAN+rVV10 on a finer k-mesh": -1.96}, "agreement": "The slab's 3 methods with dispersion agree on the sign, and span 0.21 eV, or 11% of r²SCAN+rVV10's value. RPBE, without dispersion, has the same sign as r²SCAN+rVV10.", "zero_point_term_to_add_eV": {"r²SCAN+rVV10": 0.16}}, {"quantity": "desorption energy of what leaves", "definition": "The energy of the products apart less that of the path's end. It includes the surface's relaxation afterwards, and no barrier to it was searched for.", "eV": {"r²SCAN+rVV10": 0.21, "HSE06-D3(BJ)": 0.32, "rev-vdW-DF2": 0.24, "RPBE": -0.13, "r²SCAN+rVV10 on a finer k-mesh": 0.21}, "agreement": "The slab's 3 methods with dispersion agree on the sign, and span 0.11 eV, or 52% of r²SCAN+rVV10's value. RPBE, without dispersion, has the opposite sign to r²SCAN+rVV10.", "zero_point_term_to_add_eV": {"r²SCAN+rVV10": -0.02}}], "notes": ["A separate search over sites and conformers found no product of this equation alone that lies more than 0.05 eV below this path's."], "states": {"about": "All of these are r²SCAN+rVV10's, unless a key names another method. An atom's number is its place in the cell, and a bonded neighbour is any atom within about 1.3 times the sum of the covalent radii, which at a saddle can be a mere contact. Energies count from the surface before the step, with any arriving gas far away. Stiff vibrations are the harmonic ones above 1300 cm⁻¹, of the atoms around the reacting bonds alone. Bader's charges are left out where their basins were doubtful, and on a slab with covalent bonds between like atoms, where their signs can mislead. Löwdin's are on another scale, and are too positive by the electrons that their orbitals miss, as their mean shows. Atoms' moments are Hirshfeld's. A slab's gap and edges are those of the whole thin slab at its k-points, surface states and underside included, so they aren't the material's own. Those points omit Γ, so they can overstate even the slab's gap, and serve only to compare states. Where a molecule has no bound empty level, its LUMO is a state of its box. The dipole is the whole cell's, and is positive where its positive end is on top.", "in_order": [{"state": "the surface before the step", "is": "a minimum", "lengths_Å": {"Si46–Si43": 2.37}, "stiff_vibrations_per_cm": [2141, 2152, 2185, 2197, 2217], "bonded_neighbours_Å": {"Si43": "Si52 2.34, Si47 2.34, Si46 2.37, Si28 2.43", "Si46": "H64 1.48, H75 1.49, H73 1.49, Si43 2.37"}, "loewdin_charges_e": {"Si43": -0.02, "Si46": 0.42, "mean of all atoms": 0.04}, "gap_eV": {"r²SCAN+rVV10": 1.5, "HSE06-D3(BJ)": 1.93}, "band_edges_from_the_vacuum_eV": {"r²SCAN+rVV10": {"highest_filled": -5.14, "lowest_empty": -3.64}, "HSE06-D3(BJ)": {"highest_filled": -5.37, "lowest_empty": -3.45}}, "dipole_e_Å": -0.04}, {"state": "the arriving gas", "is": "an atom of H", "bonded_neighbours_Å": {"H77": "none"}, "loewdin_charges_e": {"H77": 0.0, "mean of all atoms": 0.0}, "moments_muB": {"molecule": 1.0, "H77": 1.0}}, {"state": "the path's start", "is": "no minimum, but the point from which DFT's free relaxation began, as the potential's search placed it", "energy_eV": -0.04, "lengths_Å": {"Si46–H77": 3.28, "Si46–Si43": 2.38}}, {"state": "the path's end", "is": "a minimum", "energy_eV": -1.96, "lengths_Å": {"Si46–H77": 1.48, "Si46–Si43": 4.19}, "stiff_vibrations_per_cm": [2151, 2156, 2229, 2234, 2237, 2241], "bonded_neighbours_Å": {"Si43": "Si47 2.33, Si52 2.33, Si28 2.33", "Si46": "H73 1.48, H77 1.48, H64 1.48, H75 1.48", "H77": "Si46 1.48"}, "loewdin_charges_e": {"Si43": 0.01, "Si46": 0.54, "H77": -0.07, "mean of all atoms": 0.04}, "moments_muB": {"cell": 1.0, "Si43": 0.51}, "gap_eV": {"r²SCAN+rVV10": 1.04, "HSE06-D3(BJ)": 1.36}, "dipole_e_Å": 0.02}, {"state": "the surface after the step", "is": "a minimum", "stiff_vibrations_per_cm": [2149, 2152], "bonded_neighbours_Å": {"Si43": "Si52 2.32, Si47 2.32, Si28 2.33"}, "loewdin_charges_e": {"Si43": 0.02, "mean of all atoms": 0.04}, "moments_muB": {"cell": 1.0, "Si43": 0.52}, "gap_eV": {"r²SCAN+rVV10": 1.06, "HSE06-D3(BJ)": 1.38}, "band_edges_from_the_vacuum_eV": {"r²SCAN+rVV10": {"highest_filled": -4.89, "lowest_empty": -3.84}, "HSE06-D3(BJ)": {"highest_filled": -5.07, "lowest_empty": -3.7}}, "dipole_e_Å": 0.01}, {"state": "the leaving gas", "is": "a molecule of SiH₄", "lengths_Å": {"Si46–H77": 1.48}, "stiff_vibrations_per_cm": [2237, 2242, 2242, 2242], "bonded_neighbours_Å": {"Si46": "H64 1.48, H77 1.48, H73 1.48, H75 1.48", "H77": "Si46 1.48"}, "loewdin_charges_e": {"Si46": 0.56, "H77": -0.08, "mean of all atoms": 0.05}, "homo_lumo_gap_eV": {"r²SCAN+rVV10": 8.8, "HSE06-D3(BJ)": 8.98}}]}, "structures": {"about": "Positions in Å of the reacting groups and the atoms that hold them, with the vacuum along +z. The minima and saddles are r²SCAN+rVV10's. The slab is periodic in its plane, so two bonded atoms may be printed a cell apart.", "the path's start": "Si28 1.99 5.52 11.57; Si43 1.84 5.62 14.00; Si46 3.00 5.14 16.02; Si47 1.81 7.89 14.55; Si52 -0.12 4.46 14.55; H64 4.09 6.11 16.31; H73 1.92 5.41 17.01; H75 3.50 3.76 16.26; H77 3.53 4.96 19.25", "the path's end": "Si28 1.93 5.54 11.43; Si43 1.86 5.58 13.76; Si46 3.51 4.76 17.52; Si47 1.94 7.77 14.54; Si52 0.00 4.42 14.54; H64 4.33 5.78 16.81; H73 2.09 5.19 17.53; H75 3.64 3.45 16.83; H77 4.00 4.63 18.92"}, "notes_on_the_results": {"doubts": ["The program warned of the electronic state or energy of the path's end (changed spin)."]}, "run_times": ["search for the lowest product with the learned potential PET-MAD and D3(BJ), 4 runs (74 to 77 atoms): 61 to 256 s each on 16 vCPUs (AMD EPYC, Intel Xeon).", "r²SCAN+rVV10 relaxation, with the learned potential PET-MAD choosing the steps, 11 runs (72 to 77 atoms): 30 to 364 s each on 16 vCPUs (AMD EPYC).", "r²SCAN+rVV10 single point, with a search for lower electronic states, 14 runs (72 to 77 atoms): 50 to 207 s each on 16 vCPUs (AMD EPYC, Intel Xeon).", "r²SCAN+rVV10 relaxation of a molecule in the DFT code, with the learned potential PET-MAD choosing the steps, 4 runs (1 to 5 atoms): 10 to 36 s each on 8 vCPUs (AMD EPYC).", "r²SCAN+rVV10 single point of a molecule in the DFT code, with a search for lower electronic states, 6 runs (1 to 5 atoms): 16 to 65 s each on 8 vCPUs (AMD EPYC).", "relaxations with the learned potential PET-MAD and D3(BJ) (76 atoms): 200 s on 8 vCPUs (AMD EPYC).", "search for the step's paths with the learned potential PET-MAD and D3(BJ) (77 atoms): 489 s on 16 vCPUs (AMD EPYC).", "starts for a second search with the learned potential PET-MAD and D3(BJ) (77 atoms): 225 s on 8 vCPUs (AMD EPYC).", "searches for saddles and their ends with a learned potential, and not DFT (77 atoms): 5 s on one shared H100.", "single points on a second search's paths with the learned potential PET-MAD and D3(BJ) (77 atoms): 56 s on 4 vCPUs (AMD EPYC).", "r²SCAN+rVV10 search for saddles and their ends in the DFT code, with the learned potential PET-MAD choosing the steps (77 atoms): 478 s on 16 vCPUs (Intel Xeon).", "first guesses at the step's saddles with the learned potential PET-MAD and D3(BJ) (77 atoms): 199 s on 16 vCPUs (AMD EPYC).", "relaxations with a learned potential, and not DFT (72 atoms): 7 s on one shared H100.", "checks of the proposed structures with the learned potential PET-MAD and D3(BJ) (77 atoms): 25 s on 8 vCPUs (AMD EPYC).", "rev-vdW-DF2 single point of a molecule in the DFT code, with a search for lower electronic states, 2 runs (1 to 5 atoms): 11 to 13 s each on 8 vCPUs (AMD EPYC).", "RPBE single point of a molecule in the DFT code, with a search for lower electronic states, 2 runs (1 to 5 atoms): 8 s each on 8 vCPUs (AMD EPYC).", "HSE06-D3(BJ) single point of a molecule in the DFT code, with a search for lower electronic states, 2 runs (1 to 5 atoms): 8 to 15 s each on 8 vCPUs (AMD EPYC).", "rev-vdW-DF2 single point, with a search for lower electronic states (76 atoms): 55 s on 16 vCPUs (AMD EPYC).", "RPBE single point, with a search for lower electronic states (76 atoms): 33 s on 16 vCPUs (AMD EPYC).", "HSE06-D3(BJ) single point, with a search for lower electronic states (76 atoms): 16 s on one H200.", "rev-vdW-DF2 single points on 2 structures in the DFT code, with a search for lower electronic states (77 atoms): 178 s on 16 vCPUs (AMD EPYC).", "RPBE single points on 2 structures in the DFT code, with a search for lower electronic states (77 atoms): 196 s on 16 vCPUs (AMD EPYC).", "HSE06-D3(BJ) single points on 2 structures in the DFT code, with a search for lower electronic states (77 atoms): 31 s on one H200.", "r²SCAN+rVV10 single points on 2 structures in the DFT code, with a search for lower electronic states (77 atoms): 454 s on 16 vCPUs (AMD EPYC).", "r²SCAN+rVV10 force constants by finite differences in the DFT code, 3 runs (72 to 77 atoms): 571 to 1,010 s each on 16 vCPUs (AMD EPYC, Intel Xeon).", "r²SCAN+rVV10 force constants by finite differences in the DFT code, 2 runs (1 to 5 atoms): 29 to 60 s each on 8 vCPUs (AMD EPYC)."]}